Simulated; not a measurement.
{"formula": "Cs3Bi2I6Cl3", "space_group": "P-3m1", "property": "an insulator's quasiparticle gap, as photoemission measures it", "method": {"name": "a repeat of G₀W₀, starting from the crystal as relaxed in r²SCAN+rVV10", "program": "VASP 6.6.1", "settings": {"start": "r²SCAN"}, "as_run": ["G₀W₀ was repeated only on a coarser k-mesh and with the smaller bases, with no estimate of the repeat's own error. The corrections for finer meshes and for the largest basis are our DFT code's in both results, and are unchecked."], "by_quantity": ["band gap, least direct gap: G₀W₀ from r²SCAN"], "the_first_calculation_in_general": "One step of many-body perturbation theory corrects a starting functional's band edges for screened exchange and correlation. Excitons, phonons and spin–orbit coupling, which usually lower absorption edges, are left out. Started from r²SCAN it averaged 0.1 eV above 24 simple solids' measured gaps, and started from HSE06 0.3, scattering by 0.2. From r²SCAN, shallow filled d levels left gaps too narrow, by 1.4 eV in CuCl and 0.5 in ZnO, probably partly because our basis is incomplete. Our DFT code calculates the quasiparticle levels. Our own scripts extrapolate them in plane waves and k-points, interpolate the corrections onto the crystal's denser bands, and for heavy atoms may estimate spin–orbit coupling from its effect in r²SCAN."}, "notes": ["VASP repeated G₀W₀ from r²SCAN on the ground state's structure, with its own PAW files, on 1 k-point. A band edge lies off that mesh, so the two codes are taken to differ there as they do on it. VASP also repeated the runs that extrapolate the basis, up to a cutoff of 165 eV in the screening, on a coarse mesh. The corrections for finer meshes and higher cutoffs are our DFT code's."], "caution": "Some of these results are doubtful; see the notes after them.", "values": {"band_gap_by_G₀W₀_from_r²SCAN_in_eV": 3.47, "least_direct_gap_by_G₀W₀_from_r²SCAN_in_eV": 3.55, "excess_of_the_least_direct_gap_over_the_band_gap_by_G₀W₀_from_r²SCAN_in_eV": 0.08}, "structure": {"cell": {"a": 8.231, "c": 9.941}, "sites": [["Cs", "1a", 0, 0, 0], ["Cs", "2d", "1/3", "2/3", 0.3148], ["Bi", "2d", "1/3", "2/3", 0.8353], ["I", "6i", 0.163, 0.837, 0.67], ["Cl", "3e", 0.5, 0, 0]], "relaxed_in": "r²SCAN+rVV10", "starting_structure": "a calculated one, made by putting other elements into a structure from the Materials Project or the Crystallography Open Database and relaxing it with the learned potential PET-OMat"}, "notes_on_the_results": {"notes": ["Band gap by G₀W₀: 3.47 eV with VASP's runs in place of those of our DFT code, against 3.44 from our DFT code alone. The least direct gap is 3.55 eV, against 3.52.", "G₀W₀ was repeated only on a coarser k-mesh and with the smaller bases, with no estimate of the repeat's own error. The corrections for finer meshes and for the largest basis are our DFT code's in both results, and are unchecked."]}, "run_times": {"this_calculation": ["VASP, G₀W₀@r²SCAN quasiparticle energies with their ground state, 3 runs (14 atoms, 1 k-point): from 11 min (1,440 bands, 100 eV screening cutoff) to 48 min (2,940 bands, 165 eV screening cutoff) on 60 vCPUs (AMD EPYC), summing to 71 min."]}}